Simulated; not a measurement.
{"formula": "KAs2Se4", "space_group": "P-1", "property": "orbital make-up of the electronic states", "method": {"name": "r²SCAN+rVV10, with Löwdin's projections of the states", "program": "our DFT code", "known_error": "In our tests on 61 crystals, our DFT code and VASP agreed within 0.05 eV on a centre and 1 point on a share nine times in ten, but another choice of orbitals often changes a share by 10 to 60% of itself, and typically moves a centre by 0.1 eV, or by 0.3 for an early metal's d and 0.7 for a metal's p."}, "notes": ["Our DFT code projects the states on free atoms' orbitals, made orthogonal by Löwdin's method, and our own script averages over energy, so counts and shares are approximate.", "A shell's centre is the mean energy of the middle 80% of its filled states, over all its element's atoms, and its marks are the means around their 10% and 90% points. Its count includes its share of the bonds, so a formally empty shell has one too.", "Energies are from the valence-band top, and states are counted down to −17 eV. A shell may have gaps between its marks, so its centre is a mean and needn't be a level. Weight in a distant band can pull a mark far out, and the centre too.", "The shares of the highest filled and the lowest empty state are means over any states that are degenerate with them. Those within 0.3 eV can differ, since a flatter band nearby can outweigh that state.", "The rest of the states lies in shells that aren't named, such as most elements' outer s, or in no orbital, as between the atoms. Most metals' empty p shells aren't projected on, so their neighbours' counts and shares take in part of that weight.", "These states are calculated without spin–orbit coupling, which would split Se 4p.", "The remaining notes are on the crystal's structure and ground state.", "The gap in r²SCAN+rVV10 is typically 20 to 30% too narrow, by our tests."], "values": {"filled_shells": {"K 3p": {"electrons_per_atom": 6.0, "centre_eV": -13.73, "lower_mark_eV": -13.9, "upper_mark_eV": -13.6}, "As 4s": {"electrons_per_atom": 1.8, "centre_eV": -10.37, "lower_mark_eV": -14.7, "upper_mark_eV": -3.0}, "As 4p": {"electrons_per_atom": 2.8, "centre_eV": null, "lower_mark_eV": null, "upper_mark_eV": -1.6}, "Se 4p": {"electrons_per_atom": 4.4, "centre_eV": -2.53, "lower_mark_eV": -6.1, "upper_mark_eV": -0.6}}, "shares_within_0.3_eV_of_the_valence_band_top_percent": {"Se 4p": 83, "As 4p": 8, "As 4s": 6, "the rest": 3}, "shares_within_0.3_eV_of_the_conduction_band_bottom_percent": {"Se 4p": 56, "As 4p": 28, "As 4s": 4, "the rest": 12}, "shares_of_the_highest_filled_state_percent": {"Se 4p": 83, "As 4p": 8, "As 4s": 6, "the rest": 3}, "shares_of_the_lowest_empty_state_percent": {"Se 4p": 59, "As 4p": 24, "As 4s": 5, "the rest": 12}}, "structure": {"cell": {"a": 6.508, "b": 6.538, "c": 9.172, "alpha": 85.43, "beta": 80.33, "gamma": 76.58}, "sites": [["K", "2i", 0.1743, 0.1922, 0.0692], ["As", "2i", 0.1854, 0.1473, 0.5511], ["As", "2i", 0.3996, 0.5886, 0.3278], ["Se", "2i", 0.0619, 0.6812, 0.2344], ["Se", "2i", 0.1462, 0.7973, 0.6138], ["Se", "2i", 0.4093, 0.5987, 0.9029], ["Se", "2i", 0.4811, 0.0892, 0.7278]], "relaxed_in": "r²SCAN+rVV10", "starting_structure": "a calculated one from the Open Quantum Materials Database"}, "ground_state": {"method": "r²SCAN+rVV10", "program": "our DFT code", "energy_above_hull_meV_per_atom": 0, "magnetic_order": "none"}, "notes_on_the_results": {"notes": ["Part of As 4p lies far down, among the s bands, which pull its lower mark down to −10.7 eV, and can pull its centre too, which comes out at −4.10 eV, so neither is given as a value.", "The highest energy at which K 3p holds most of the states is −13.57 eV, with no empty range between that and the next filled states."]}, "run_times": {"this_property": ["Our DFT code, r²SCAN+rVV10 single point with density of states (14 atoms, 48 k-points, 486-point k-mesh for the density of states): 64 s on 16 vCPUs (Intel Xeon)."]}}